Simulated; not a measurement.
{"formula": "Hf2Ni9Sb", "space_group": "P4/mmm", "property": "relaxed structure and formation energy", "method": {"name": "r²SCAN", "program": "dft", "known_error": "On alloys and other crystals with few anions or none in our tests, it missed measured formation enthalpies by 0.05 eV per atom and volumes by 1.5% on average. Its competing phases and elements may have used any of our builds. Put on one zero, their energies agreed within 0.13 meV per atom in nine of ten, but about one magnetic run in fifty ended in another state."}, "notes": ["A learned potential took the relaxation's first steps, and DFT finished it. No distortion of lower symmetry was looked for, except any that an order of spins or orbitals brings, so the crystal may be unstable against one.", "The values with spin–orbit coupling rest on a further run, with no atom moved. All the others leave it out.", "The hull is built from a list of measured and predicted phases of these elements, in the same method. Most of those were relaxed by a learned potential and then loosely by DFT, which in a few left the potential's cell as it was.", "In our tests the cohesive energies of 22 transition metals missed by 0.4 eV per atom on average, and a compound carries its elements' errors in proportion.", "The states at the Fermi level are averaged over about 0.1 eV.", "A label such as Ni1 counts that element's sites, in the structure's order.", "The formation energy is relative to hcp Hf, ferromagnetic fcc Ni and rhombohedral Sb.", "Our list of phases has no other structure of this formula, so none was compared."], "structure": {"cell": {"a": 3.696, "c": 11.054}, "sites": [["Hf", "2g", 0, 0, 0.3337], ["Ni", "1c", 0.5, 0.5, 0], ["Ni", "2e", 0, 0.5, 0.5], ["Ni", "2h", 0.5, 0.5, 0.3325], ["Ni", "4i", 0, 0.5, 0.1668], ["Sb", "1a", 0, 0, 0]], "relaxed_in": "r²SCAN", "before_relaxation": {"source": "a calculated one from the Alexandria database", "space_group": "P4/mmm", "cell": {"a": 3.732, "c": 11.17}, "sites": [["Hf", "2g", 0, 0, 0.3339], ["Ni", "1c", 0.5, 0.5, 0], ["Ni", "2e", 0, 0.5, 0.5], ["Ni", "2h", 0.5, 0.5, 0.3328], ["Ni", "4i", 0, 0.5, 0.1677], ["Sb", "1a", 0, 0, 0]]}}, "values": {"formation_energy_eV_per_atom": -0.35, "energy_above_hull_meV_per_atom": 26, "cohesive_energy_eV_per_atom": 5.11, "band_gap_eV": 0.0, "states_at_fermi_level_per_eV_per_atom": 0.33, "unenhanced_sommerfeld_coefficient_mJ_per_K2_per_mol_of_atoms": 0.78, "density_g_per_cm3": 11.07, "volume_Å3_per_atom": 12.59, "magnetic_order": "none", "formation_energy_with_spin_orbit_eV_per_atom": -0.354, "band_gap_with_spin_orbit_eV": 0.0, "states_at_fermi_level_with_spin_orbit_per_eV_per_atom": 0.33, "dimensions_of_bonding": 3, "is_polar": false, "nearest_neighbours_Å": {"Ni–Ni": 2.6, "Hf–Ni": 2.61, "Ni–Sb": 2.61}, "neighbours": {"Hf": "12 Ni at 2.61 Å [cuboctahedron]", "Ni1": "8 Ni at 2.61 Å and 4 Sb at 2.61 Å [cuboctahedron]", "Ni2": "4 Hf at 2.61 Å and 8 Ni (4 at 2.61 and 4 at 2.62 Å) [cuboctahedron]", "Ni3": "8 Ni (4 at 2.60 and 4 at 2.62 Å) and 4 Hf at 2.61 Å [cuboctahedron]", "Ni4": "8 Ni (2 at 2.60 and 6 at 2.61 Å), 2 Sb at 2.61 Å and 2 Hf at 2.61 Å [cuboctahedron]", "Sb": "12 Ni at 2.61 Å [cuboctahedron]"}, "shortest_distances_of_other_pairs_Å": {"Hf–Hf": 3.68, "Hf–Sb": 3.69, "Sb–Sb": 3.7}, "lowest_mixture_of_other_formulas": [{"formula": "HfNi3", "space_group": "P6_3/mmc", "share_of_atoms": 0.667, "formation_energy_eV_per_atom": -0.501}, {"formula": "NiSb", "space_group": "P6_3/mmc", "share_of_atoms": 0.167, "formation_energy_eV_per_atom": -0.255, "structure_is_from": "the Materials Project"}, {"formula": "Ni", "share_of_atoms": 0.167}], "energy_above_that_mixture_meV_per_atom": 26}, "notes_on_the_results": {"notes": ["The relaxed crystal is itself among the listed phases, one from Alexandria.", "No lower state came from starting with parallel spins."]}, "run_times": {"relaxation_and_ground_state": ["The learned potential PET-OMat, first guess at the structure, which DFT may not use (12 atoms): 6 s on 4 vCPUs (AMD EPYC).", "r²SCAN single point, 5 runs (12 atoms): from 14 s (196 k-points, light settings) to 37 s (588 k-points) on 4 vCPUs (Intel Xeon), summing to 2.0 min.", "r²SCAN relaxation (12 atoms, 256 k-points, 5 steps): 12 s on 16 vCPUs (Intel Xeon).", "r²SCAN single point with band energies (12 atoms, 288 k-points, bands at 149 k-points): 24 s on 16 vCPUs (Intel Xeon).", "r²SCAN single point with density of states (12 atoms, 128 k-points, 1,024-point k-mesh for the density of states): 27 s on 4 vCPUs (Intel Xeon).", "r²SCAN+SOC single point with density of states (12 atoms, 128 k-points, 1,024-point k-mesh for the density of states): 15 s on 16 vCPUs (AMD EPYC).", "Together these used 24 vCPU-minutes."]}}